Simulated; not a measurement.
{"formula": "Ni4PdCu3", "space_group": "P2/c", "property": "magnetic ground state among collinear orders", "method": {"name": "r²SCAN", "program": "dft", "known_error": "On metals of V to Ni other than oxides and halides in our tests, it told rightly whether a magnet has a net moment or is an antiferromagnet in 82 of 96, made strong magnets' net moments 14% too large on average, and gave moments to 13 of 22 that have no magnetic order. Its competing phases and elements may have used any of our builds. Put on one zero, their energies agreed within 0.13 meV per atom in nine of ten, but about one magnetic run in fifty ended in another state."}, "notes": ["The moments are spins alone, and a site's is that within a sphere whose radius is about 0.4 of its atom's shortest bond.", "A label such as Ni1 counts that element's sites, in the structure's order.", "Moments that are too large can reverse the polarisation's sign, as they do in iron.", "In our tests r²SCAN made most magnetic metals' net moments too large, a few by over half. A weak moment can be several times too large, and even a large one may not be real."], "caution": "Some of these results are doubtful; see the notes after them.", "structure": {"cell": {"a": 4.348, "b": 5.132, "c": 8.385, "beta": 100.87}, "sites": [["Ni", "2e", 0, 0.1179, 0.25], ["Ni", "2f", 0.5, 0.8901, 0.25], ["Ni", "4g", 0.2498, 0.1146, 0.0016], ["Pd", "2e", 0, 0.6264, 0.25], ["Cu", "2f", 0.5, 0.366, 0.25], ["Cu", "4g", 0.2589, 0.3701, 0.5009]], "relaxed_in": "r²SCAN", "starting_structure": "a calculated one from the Alexandria database"}, "values": {"magnetic_order": "ferromagnetic", "kind_of_order_is_decided_in_this_method": false, "net_moment_μB_per_formula_unit": 2.72, "magnetisation_T": 0.35, "site_moments_μB": {"Ni1": 0.7, "Ni2": 0.73, "Ni3": 0.71, "Pd": 0.12}, "spin_polarisation_at_fermi_level_percent": -65, "list_of_orders": [{"order": "parallel spins", "energy_meV_per_magnetic_atom": 0}, {"order": "spins opposed in none of the Ni2–Ni3 pairs at 2.45 Å, none of the Ni1–Ni2 pairs at 2.47 Å, none of the Ni3–Ni3 pairs at 2.47 Å, none at 4.32 Å and all of the Ni1–Ni3 pairs at 4.50 Å", "energy_meV_per_magnetic_atom": 5.5}, {"order": "spins opposed in none of the Ni2–Ni3 pairs at 2.45 Å, none of the Ni1–Ni2 pairs at 2.47 Å, all of the Ni3–Ni3 pairs at 2.47 Å, none at 4.32 Å and all of the Ni1–Ni3 pairs at 4.50 Å (0.4 to 0.7 μB on Ni)", "energy_meV_per_magnetic_atom": 49}, {"order": "spins opposed in all of the Ni2–Ni3 pairs at 2.45 Å, none of the Ni1–Ni2 pairs at 2.47 Å, all of the Ni3–Ni3 pairs at 2.47 Å, none at 4.32 Å and none of the Ni1–Ni3 pairs at 4.50 Å (0.4 to 0.7 μB on Ni)", "energy_meV_per_magnetic_atom": 49}]}, "ground_state": {"method": "r²SCAN", "program": "dft", "energy_above_hull_meV_per_atom": 89}, "notes_on_the_results": {"notes": ["By their coarse meshes of k-points, the list's energies can be several meV off.", "The polarisation is averaged over about 0.1 eV, and is negative since it favours the minority spin.", "The magnetic order is undecided, since the lowest states are too close to rank with confidence. One of them has opposed spins and no net moment, and the values are for another.", "This is the lowest state found from 18 collinear starts. The list's distances and energies, per Ni, are from rougher runs with fewer k-points, on the structure relaxed from parallel spins. With the two compared states relaxed and with the full k-points, the best other state lies 3.9 meV per Ni higher. The list leaves out further states, from +51 up."]}}